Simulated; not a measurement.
{"material": "amorphous SiO₂/largely crystalline HfO₂ with an oxide layer of 75% La and 25% Al", "family": "dipole layers between amorphous silica and largely crystalline hafnia", "design": {"dopant": "La", "codopant": "Al", "share": 25}, "added_cations_1e14_per_cm2": {"Al": 1.81, "La": 5.44}, "method": "Learned potentials made this structure. NEP89 quenched the two films, and PET-MAD relaxed them, and then, with every mass set to 25 u, melted the middle of the stack at 5000 K, held it at 3200 K for 4.5 ps, cooled it to 1400 K in 9 ps and then to 100 K, and relaxed it. r²SCAN at 500 eV (PAW, Γ point, dipole correction) then relaxed it for up to 12 steps, towards 0.12 eV/Å. Atoms tagged 0 stayed where the potentials put them, and those tagged 2 moved as one body. The undoped stacks' and crystalline oxides' values were calculated beforehand in the DFT code, with the same PAW files. A threshold shift is the vacuum step of a blank, which is the same stack with a layer of HfO₂, less this stack's.", "check_against_measurements": "This method missed its check: for six elements, differences between mean shifts were 0.32 V off, where 0.25 was allowed and predicting no change gives 0.44. That supports a large change's direction, and not its size. The other quantities are unchecked. Measured with Al alone, in other stacks: +40 mV for each 10¹⁴/cm² (Suarez-Segovia et al., IEEE Electron Device Letters), and +0.12 V for 0.56 nm of its oxide (Zheng et al., IEEE Transactions on Electron Devices, 2022).", "limits": "There is no silicon channel, gate metal or fixed charge, and the layer was put at the interface by hand. The potentials have no explicit long-range electrostatics. PET-MAD's energies favour large dipoles more than r²SCAN's do, so it probably exaggerates differences between layers. The slab's free faces can set its gap. The melt's height is fixed by an assumed volume for each oxide, which the added thickness mostly repeats.", "note": "This is one small glass. Its step scatters from glass to glass by 0.6 to 1.2 V, depending on the layer, so only the mean of many is a prediction. A state's shares are as the DFT code divides it among the atoms, and another division would give other shares.", "zero_of_the_shifts": "The blank only adds HfO₂ to HfO₂, which should shift nothing, yet its vacuum step lies 0.26 ± 0.05 V from that of the stack with no layer, for an unknown cause. So the zero of these shifts is unsure by about that much, and those from the blank were mostly more negative than the measured ones.", "threshold_shift_of_all_cells_V": {"mean": -0.486, "standard_error": 0.073, "cells": 128, "mean_from_the_stack_with_no_layer": -0.221}, "r2SCAN": {"vacuum_step_hafnia_less_silica_eV": -1.4, "slab_gap_eV": 4.113, "highest_filled_state_shares": {"O": 0.95, "Si": 0.03, "Hf": 0.0, "La": 0.01, "Al": 0.0}, "lowest_empty_state_shares": {"O": 0.44, "Si": 0.0, "Hf": 0.47, "La": 0.09, "Al": 0.0}, "threshold_shift_V": 0.626, "largest_force_left_eV_per_angstrom": 0.117, "dopants": {"Al": {"effective_coordination_number": 3.86, "oxygen_bond_angstrom": 1.752, "share_of_its_oxygens_on_Si": 0.5, "share_of_its_oxygens_on_Hf": 0.5}, "La": {"effective_coordination_number": 5.4, "oxygen_bond_angstrom": 2.428, "share_of_its_oxygens_on_Si": 0.26, "share_of_its_oxygens_on_Hf": 0.81}}, "Si_O_Si_bridges": 42, "oxygens_on_one_Si": 12, "O_O_bonds": 0}, "structure_from_the_learned_potentials": {"cell_angstrom": [10.5, 10.5, 29.0], "elements": "O O O O O O Si O O O O Si O Si O O O O O O Si Si O O O Si O O Si Si O O Si O O O Si Si O O O Si O Si O Si O O O O O Si Si Si O O Si Si O Si O Si O Si O O O Si O O O Si O O O Hf O O O Hf Hf Hf O O O Hf Hf O O O O O O O O O O O Hf O O Hf O Hf O Hf O O Hf Hf O O Hf O O Hf Hf Hf O O O O O Hf Hf Hf O O O O O O Hf O O O Hf Hf O O Hf Hf O O O O O La O La O Al La O O O O O La La O Al La O", "tags": "10001101011011010100010001101011110100110100101110011000110110110010001012112222121121221212222111111221211221212112211222212111121221121112221211111111111111111111", "positions_angstrom": [[6.778, 4.989, 12.305], [0.661, 9.747, 8.156], [6.392, 0.08, 5.891], [7.056, 6.276, 7.781], [0.469, 2.221, 14.718], [6.664, 4.315, 9.707], [3.548, 4.322, 8.403], [2.062, 1.542, 12.682], [1.014, 5.761, 5.533], [1.637, 9.497, 10.665], [7.427, 1.282, 20.122], [2.032, 4.522, 5.832], [5.118, 7.624, 9.468], [8.696, 8.951, 11.101], [0.21, 8.219, 6.038], [8.899, 2.146, 9.461], [8.786, 9.761, 6.881], [2.636, 8.031, 8.711], [6.623, 9.384, 8.305], [3.448, 2.837, 9.05], [7.683, 5.137, 8.712], [6.04, 8.94, 9.762], [4.848, 4.446, 7.434], [6.923, 8.059, 5.956], [3.56, 4.6, 5.18], [10.102, 6.626, 9.543], [3.576, 5.511, 9.457], [0.083, 6.417, 7.944], [1.961, 9.468, 9.068], [8.781, 2.547, 7.905], [9.772, 8.139, 10.137], [3.097, 7.32, 11.163], [2.155, 8.455, 11.81], [5.267, 10.12, 10.496], [0.452, 0.403, 5.778], [1.686, 5.234, 13.1], [10.4, 6.648, 6.334], [6.131, 1.59, 6.458], [0.699, 6.01, 10.58], [0.157, 10.457, 13.754], [1.228, 3.154, 5.383], [0.635, 6.087, 12.247], [7.602, 1.926, 7.018], [0.953, 1.858, 6.344], [1.016, 7.684, 12.632], [5.069, 4.354, 5.827], [8.726, 5.815, 9.732], [7.266, 8.379, 10.667], [5.062, 3.093, 11.572], [2.431, 1.623, 6.954], [10.278, 2.245, 7.398], [0.583, 1.498, 13.239], [8.832, 1.667, 11.011], [3.51, 1.493, 8.146], [5.62, 2.829, 5.507], [5.017, 1.381, 7.612], [4.488, 8.798, 13.556], [6.477, 3.719, 11.233], [8.871, 6.285, 5.848], [3.627, 7.106, 9.664], [10.06, 1.965, 12.033], [7.275, 6.494, 6.189], [4.281, 0.995, 15.604], [9.143, 9.834, 13.956], [2.263, 4.556, 7.444], [8.531, 4.134, 7.774], [8.724, 0.058, 10.863], [10.399, 9.663, 6.71], [6.222, 5.468, 5.434], [3.064, 0.186, 8.955], [3.171, 9.335, 12.71], [7.186, 9.444, 6.77], [9.253, 7.572, 18.094], [4.062, 10.24, 23.808], [6.078, 2.921, 15.96], [9.582, 8.524, 19.82], [9.299, 2.594, 21.806], [7.558, 7.8, 23.762], [7.564, 10.243, 23.81], [5.81, 3.841, 23.39], [5.727, 0.046, 19.728], [7.561, 1.183, 22.285], [8.275, 4.644, 16.834], [7.221, 9.02, 19.475], [4.06, 2.547, 23.757], [9.735, 3.502, 15.753], [4.065, 6.428, 22.284], [9.312, 0.064, 21.996], [0.573, 1.541, 20.084], [4.059, 4.991, 23.816], [9.23, 10.235, 18.315], [2.305, 2.587, 21.805], [0.565, 4.987, 23.82], [9.306, 7.841, 21.804], [5.814, 0.064, 21.993], [4.303, 3.28, 19.077], [0.515, 4.918, 16.186], [4.872, 5.354, 14.688], [3.458, 5.122, 18.54], [7.296, 6.069, 14.544], [3.526, 4.253, 16.696], [5.814, 9.093, 23.382], [5.807, 2.591, 21.802], [2.437, 2.294, 19.64], [7.56, 4.992, 23.82], [9.287, 1.726, 19.234], [7.412, 6.233, 20.16], [0.555, 2.545, 23.76], [9.308, 3.842, 23.394], [5.972, 7.305, 19.265], [5.813, 5.312, 22.0], [5.647, 5.446, 18.036], [7.561, 6.431, 22.29], [4.16, 6.401, 20.062], [5.394, 0.963, 18.077], [2.315, 9.09, 23.383], [0.565, 6.425, 22.287], [8.054, 8.964, 17.149], [1.808, 4.161, 19.223], [2.321, 7.836, 21.798], [7.554, 2.549, 23.763], [4.068, 7.798, 23.756], [9.313, 5.315, 22.008], [4.273, 2.372, 17.028], [4.061, 1.178, 22.282], [2.3, 8.175, 19.399], [0.486, 6.882, 20.093], [3.98, 0.999, 20.274], [4.472, 8.886, 19.275], [0.57, 7.796, 23.754], [0.794, 9.385, 19.876], [2.313, 5.309, 21.997], [9.312, 9.094, 23.388], [2.458, 1.66, 17.72], [6.755, 10.268, 16.236], [0.563, 10.236, 23.813], [6.448, 4.935, 16.129], [6.316, 1.015, 14.865], [9.862, 2.108, 17.301], [2.31, 0.061, 21.994], [0.56, 1.177, 22.287], [2.311, 3.841, 23.39], [2.343, 6.698, 17.977], [5.814, 7.84, 21.798], [9.222, 9.185, 15.478], [3.817, 8.199, 14.92], [8.498, 3.641, 14.257], [2.565, 5.798, 15.082], [8.774, 3.616, 19.297], [6.598, 3.913, 19.824], [7.576, 2.544, 11.567], [5.856, 6.107, 13.463], [3.965, 1.092, 11.614], [8.067, 0.552, 13.995], [6.356, 7.833, 17.311], [2.212, 9.299, 17.661], [9.62, 5.831, 12.678], [5.321, 7.617, 12.869], [0.75, 0.284, 16.62], [10.216, 5.362, 18.419], [8.874, 8.795, 12.727], [8.274, 5.102, 13.388], [4.39, 9.387, 16.794], [5.337, 10.21, 13.625]]}, "structure_after_r2SCAN": {"cell_angstrom": [10.5, 10.5, 29.0], "elements": "O O O O O O Si O O O O Si O Si O O O O O O Si Si O O O Si O O Si Si O O Si O O O Si Si O O O Si O Si O Si O O O O O Si Si Si O O Si Si O Si O Si O Si O O O Si O O O Si O O O Hf O O O Hf Hf Hf O O O Hf Hf O O O O O O O O O O O Hf O O Hf O Hf O Hf O O Hf Hf O O Hf O O Hf Hf Hf O O O O O Hf Hf Hf O O O O O O Hf O O O Hf Hf O O Hf Hf O O O O O La O La O Al La O O O O O La La O Al La O", "tags": "10001101011011010100010001101011110100110100101110011000110110110010001012112222121121221212222111111221211221212112211222212111121221121112221211111111111111111111", "positions_angstrom": [[6.89, 5.012, 12.191], [0.661, 9.747, 8.156], [6.392, 0.08, 5.891], [7.056, 6.276, 7.781], [0.495, 2.15, 14.54], [6.66, 4.284, 9.663], [3.548, 4.322, 8.403], [2.094, 1.578, 12.492], [1.014, 5.761, 5.533], [1.612, 9.471, 10.648], [7.548, 1.236, 19.876], [2.032, 4.522, 5.832], [5.123, 7.584, 9.386], [8.687, 8.91, 11.027], [0.21, 8.219, 6.038], [8.869, 2.124, 9.442], [8.786, 9.761, 6.881], [2.637, 8.033, 8.684], [6.623, 9.384, 8.305], [3.448, 2.837, 9.05], [7.683, 5.137, 8.712], [6.034, 8.891, 9.734], [4.848, 4.446, 7.434], [6.923, 8.059, 5.956], [3.56, 4.6, 5.18], [10.107, 6.615, 9.521], [3.563, 5.506, 9.458], [0.083, 6.417, 7.944], [1.961, 9.463, 9.06], [8.781, 2.547, 7.905], [9.773, 8.135, 10.062], [3.144, 7.35, 11.134], [2.205, 8.479, 11.793], [5.255, 10.053, 10.478], [0.452, 0.403, 5.778], [1.829, 5.162, 12.932], [10.4, 6.648, 6.334], [6.131, 1.59, 6.458], [0.756, 6.044, 10.516], [0.275, 10.387, 13.505], [1.228, 3.154, 5.383], [0.754, 6.064, 12.174], [7.602, 1.926, 7.018], [0.953, 1.858, 6.344], [1.126, 7.646, 12.646], [5.069, 4.354, 5.827], [8.742, 5.788, 9.738], [7.27, 8.307, 10.605], [5.058, 3.187, 11.578], [2.431, 1.623, 6.954], [10.278, 2.245, 7.398], [0.628, 1.462, 13.058], [8.791, 1.623, 10.971], [3.51, 1.493, 8.146], [5.62, 2.829, 5.507], [5.017, 1.381, 7.612], [4.624, 8.804, 13.366], [6.495, 3.724, 11.197], [8.871, 6.285, 5.848], [3.628, 7.104, 9.628], [10.062, 1.959, 11.916], [7.275, 6.494, 6.189], [4.42, 0.986, 15.363], [9.267, 9.789, 13.795], [2.263, 4.556, 7.444], [8.531, 4.134, 7.774], [8.677, 0.018, 10.819], [10.399, 9.663, 6.71], [6.222, 5.468, 5.434], [3.064, 0.186, 8.955], [3.255, 9.385, 12.63], [7.186, 9.444, 6.77], [9.39, 7.542, 17.862], [4.195, 10.197, 23.557], [6.2, 2.9, 15.804], [9.728, 8.491, 19.581], [9.431, 2.551, 21.556], [7.691, 7.757, 23.512], [7.697, 10.2, 23.56], [5.942, 3.798, 23.14], [5.843, 0.01, 19.49], [7.694, 1.14, 22.035], [8.384, 4.617, 16.684], [7.34, 8.98, 19.206], [4.192, 2.504, 23.507], [9.803, 3.454, 15.572], [4.197, 6.384, 22.034], [9.444, 0.02, 21.746], [0.704, 1.492, 19.846], [4.192, 4.948, 23.565], [9.372, 10.195, 18.121], [2.437, 2.544, 21.554], [0.697, 4.944, 23.57], [9.439, 7.798, 21.554], [5.946, 0.021, 21.742], [4.416, 3.238, 18.832], [0.599, 4.856, 15.963], [5.01, 5.35, 14.517], [3.565, 5.082, 18.318], [7.414, 6.133, 14.398], [3.622, 4.218, 16.479], [5.947, 9.05, 23.132], [5.94, 2.548, 21.552], [2.555, 2.255, 19.396], [7.692, 4.949, 23.569], [9.409, 1.684, 19.024], [7.546, 6.203, 19.912], [0.687, 2.502, 23.51], [9.441, 3.799, 23.144], [6.09, 7.263, 19.024], [5.946, 5.269, 21.75], [5.757, 5.415, 17.817], [7.694, 6.388, 22.04], [4.278, 6.358, 19.831], [5.501, 0.924, 17.849], [2.448, 9.046, 23.132], [0.698, 6.382, 22.037], [8.163, 8.939, 16.955], [1.923, 4.119, 18.993], [2.453, 7.793, 21.548], [7.687, 2.506, 23.512], [4.201, 7.755, 23.505], [9.445, 5.272, 21.757], [4.386, 2.345, 16.796], [4.194, 1.135, 22.032], [2.436, 8.136, 19.14], [0.624, 6.846, 19.852], [4.103, 0.958, 20.031], [4.601, 8.841, 19.033], [0.702, 7.752, 23.504], [0.944, 9.343, 19.647], [2.446, 5.266, 21.747], [9.445, 9.051, 23.137], [2.57, 1.612, 17.486], [6.918, 10.273, 16.041], [0.695, 10.193, 23.563], [6.578, 4.919, 15.928], [6.482, 1.027, 14.675], [9.958, 2.082, 17.107], [2.442, 0.018, 21.744], [0.693, 1.134, 22.037], [2.443, 3.798, 23.14], [2.478, 6.652, 17.713], [5.947, 7.797, 21.548], [9.383, 9.167, 15.316], [3.988, 8.153, 14.725], [8.47, 3.63, 14.144], [2.674, 5.774, 14.906], [8.903, 3.574, 19.1], [6.728, 3.878, 19.565], [7.526, 2.485, 11.534], [5.972, 6.153, 13.316], [4.038, 1.152, 11.534], [8.228, 0.537, 13.823], [6.474, 7.795, 17.071], [2.343, 9.258, 17.418], [9.756, 5.778, 12.625], [5.437, 7.629, 12.65], [0.864, 0.238, 16.424], [10.317, 5.323, 18.196], [8.918, 8.704, 12.634], [8.362, 5.11, 13.277], [4.542, 9.377, 16.561], [5.509, 10.176, 13.481]]}, "run_times": ["melt and quench of 2 cells with the learned potential PET-MAD, 64 runs (164 atoms): 2,437 to 4,564 s each on 4 vCPUs (AMD EPYC, Intel Xeon).", "r²SCAN relaxation, 128 runs (164 atoms): 139 to 1,220 s each on 16 vCPUs (AMD EPYC, Intel Xeon).", "HSE06 single point, 4 runs (164 atoms): 522 to 1,167 s each on 16 vCPUs (AMD EPYC, Intel Xeon)."]}